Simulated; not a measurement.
{"material": "amorphous Nd₀.₆Sc₀.₄O₁.₂₉N₀.₁₄ on monolayer WSe₂", "family": "amorphous insulators on monolayer channels", "design": {"channel": "WSe2", "host": "Nd", "guest": "Sc", "share": 0.4, "nitrogen": 0.1}, "what": "one periodic stack of amorphous Nd₀.₆Sc₀.₄O₁.₂₉N₀.₁₄ and monolayer WSe₂, with two interfaces", "formula": "Nd30Sc20W12H8N8O67Se24", "method": "A stack is periodic, with one perfect trigonal prismatic sheet of 12 formula units between the two faces of a film of the insulator. The film was melted and quenched alone by the learned potential PET-MAD, with every mass set to 25 u, and four hydrogens on each face, which extra anions balance (two H₂O in an oxide). Restraints kept it within 21 Å, the anions apart, and each hydrogen on an anion near its face. That potential, with D3's dispersion, laid the sheet on the film and set the stack's height. Then r²SCAN+rVV10 relaxed its atoms for up to about eight steps at Γ, and r²SCAN at one other k-point lined up the sheet and the film's middle by the potentials at their atoms. The insulator's edges are medians over 6 cells of the glass alone, which PET-MAD quenched and r²SCAN relaxed. They are from PBE0 with 1/ε∞ of exact exchange, in one snapshot of PET-MAD's zero-point and 300 K vibrations. The sheet is cut from the 2H crystal, as r²SCAN+rVV10 relaxes that. Its edges are the free sheet's in HSE06, each moved as spin–orbit coupling moves r²SCAN's. The code is our DFT code, but for the crystal, the spin–orbit shifts and the glass's ε∞, which are VASP's.", "check_against_measurements": {"summary": "This method failed its check, against 20 barriers for holes by photoemission on MoS₂ and WS₂ of one or more layers. A change of insulator was 1.31 eV off (root mean square), where 0.5 was allowed and predicting no change gives 1.28. The values were 1.0 eV off, and the worst, one each of TiO₂ and ZnO, 2.5 eV. Three changes of channel on silica were 0.95 eV off, against 0.57. Six conduction edges by internal photoemission were from 0.4 eV too low to 1.4 eV too high. These figures are from before hydrogen was tethered to the anions in the melt. The channel's gap, which the barrier for electrons subtracts, is unchecked, as are the density, the permittivity and the bonds.", "properties": {}}, "known_limit": "Where our DFT code holds a lanthanide's 4f shell in the core, it uses pslibrary's PAW files with an added f projector. That projector was set by agreement with VASP, so a repeat in VASP isn't wholly independent.", "caveats": ["The barriers rest on the dipoles of the film's faces, which the potential and the assumed amount of hydrogen set, and the standard errors leave that out. The potential feels no long-range field, and nothing keeps a film unpolarised. So a stack's barriers are for the film's middle, between faces whose own can differ by 2 eV. An insulator that is grown on a sheet may meet it quite differently, and its screening of the sheet's gap isn't included.", "A stack has a gap if r²SCAN gives it over 0.3 eV at its one k-point. The others are averaged in, and the mean is unsound if they are the majority.", "The learned potential treated Nd as La. DFT has Nd with its 4f shell in the core, so the edges leave out any 4f levels.", "By our own rule, a cell is partly crystallised if its cations' strongest Bragg peak is over half a perfect crystal's. Glassy ones have 0.15 to 0.4 of it, and some lie between.", "The hybrid's gaps of these glasses can miss those of real films by about 2 eV either way. Silica's is 9.9 eV against a measured 8.9 (Afanas'ev and Stesmans, 2000).", "The quick quench leaves defects in some films, such as molecules of water, or silicon with under four anions."], "this_stack": {"electron_barrier_ev": 2.845, "hole_barrier_ev": -0.415, "r2scan_gap_at_one_k_point_ev": 0.538}, "mean_of_all_stacks": {"electron_barrier_ev": 2.595, "hole_barrier_ev": -0.166, "percent_with_a_gap": 86.667}, "partly_crystallised": false, "strongest_bragg_peak_of_the_cations": 0.462, "closest_pair_across_without_hydrogen": {"atoms": "Se–O", "angstrom": 2.86}, "hydrogens_on_no_anion": 0, "oxygens_with_two_or_more_hydrogens": 0, "quench_ps": 15.3, "structure_from_learned_potential": {"lattice_angstrom": [[11.424, 0.0, 0.0], [-5.712, 9.894, 0.0], [0.0, 0.0, 25.825]], "sites_fractional": [["W", 0.1528, 0.6276, 0.0575], ["Se", 0.8206, 0.2941, 0.993], ["Se", 0.8174, 0.2932, 0.1225], ["W", 0.3179, 0.9612, 0.0567], ["Se", 0.9869, 0.6274, 0.9931], ["Se", 0.9855, 0.6281, 0.1211], ["W", 0.1501, 0.1249, 0.0579], ["Se", 0.8197, 0.7943, 0.9914], ["Se", 0.8197, 0.7947, 0.1197], ["W", 0.3193, 0.4606, 0.058], ["Se", 0.9864, 0.129, 0.9929], ["Se", 0.9838, 0.1257, 0.1225], ["W", 0.4857, 0.7936, 0.0561], ["Se", 0.1512, 0.4582, 0.9947], ["Se", 0.1524, 0.461, 0.1222], ["W", 0.4867, 0.2939, 0.0571], ["Se", 0.1526, 0.9619, 0.992], ["Se", 0.1514, 0.9588, 0.1221], ["W", 0.6527, 0.6275, 0.0561], ["Se", 0.3175, 0.2926, 0.9944], ["Se", 0.3191, 0.2921, 0.1216], ["W", 0.82, 0.9618, 0.0563], ["Se", 0.4841, 0.6251, 0.9922], ["Se", 0.4875, 0.6285, 0.1208], ["W", 0.6531, 0.128, 0.0569], ["Se", 0.3182, 0.7934, 0.9925], ["Se", 0.3196, 0.7955, 0.1206], ["W", 0.8203, 0.46, 0.0574], ["Se", 0.4863, 0.1276, 0.9927], ["Se", 0.4854, 0.127, 0.1216], ["W", 0.9873, 0.7956, 0.0564], ["Se", 0.6552, 0.4607, 0.993], ["Se", 0.6534, 0.4617, 0.1209], ["W", 0.9843, 0.2928, 0.0584], ["Se", 0.6527, 0.961, 0.9921], ["Se", 0.652, 0.9591, 0.1198], ["Nd", 0.9929, 0.6083, 0.7201], ["O", 0.1393, 0.7739, 0.3463], ["O", 0.4207, 0.7454, 0.2335], ["O", 0.2618, 0.7646, 0.4535], ["O", 0.1971, 0.2186, 0.557], ["O", 0.1034, 0.8952, 0.4459], ["O", 0.5333, 0.0879, 0.8118], ["Nd", 0.7582, 0.9604, 0.556], ["Nd", 0.3018, 0.3974, 0.8683], ["O", 0.015, 0.605, 0.6242], ["Nd", 0.4269, 0.3326, 0.5288], ["Nd", 0.3042, 0.1135, 0.6666], ["Nd", 0.3858, 0.2692, 0.2664], ["N", 0.7803, 0.1115, 0.7353], ["O", 0.0006, 0.9515, 0.3511], ["O", 0.5002, 0.3995, 0.8926], ["N", 0.5398, 0.0613, 0.4153], ["O", 0.0595, 0.5082, 0.3885], ["N", 0.533, 0.4664, 0.4439], ["Nd", 0.0648, 0.305, 0.5058], ["Sc", 0.8816, 0.4169, 0.4384], ["O", 0.499, 0.2742, 0.7039], ["N", 0.6513, 0.0664, 0.2402], ["Sc", 0.0498, 0.9904, 0.2768], ["Sc", 0.0589, 0.5038, 0.8294], ["O", 0.6008, 0.3629, 0.805], ["Sc", 0.9133, 0.7174, 0.61], ["O", 0.5235, 0.8368, 0.7587], ["Sc", 0.1698, 0.558, 0.6338], ["N", 0.8491, 0.8985, 0.2548], ["Sc", 0.9463, 0.9517, 0.6841], ["O", 0.1579, 0.2645, 0.4157], ["Nd", 0.1181, 0.9947, 0.5314], ["O", 0.2267, 0.5673, 0.8819], ["O", 0.5986, 0.6972, 0.5378], ["O", 0.7502, 0.8577, 0.7081], ["O", 0.4233, 0.8517, 0.3301], ["O", 0.5726, 0.9166, 0.5005], ["Nd", 0.3865, 0.6766, 0.5043], ["Sc", 0.3847, 0.5777, 0.2917], ["O", 0.2994, 0.4508, 0.495], ["O", 0.9504, 0.0496, 0.5012], ["N", 0.211, 0.4485, 0.687], ["Nd", 0.7924, 0.6584, 0.2357], ["N", 0.829, 0.6662, 0.3256], ["O", 0.4791, 0.0121, 0.6895], ["Sc", 0.5743, 0.8775, 0.2847], ["Nd", 0.3304, 0.6018, 0.7535], ["Nd", 0.5708, 0.8726, 0.4097], ["O", 0.7684, 0.814, 0.4167], ["O", 0.3382, 0.6558, 0.5909], ["Sc", 0.3532, 0.4413, 0.4194], ["O", 0.3812, 0.6316, 0.4064], ["Nd", 0.7167, 0.5562, 0.8552], ["O", 0.5788, 0.7093, 0.3113], ["O", 0.1082, 0.1492, 0.6699], ["O", 0.3614, 0.4186, 0.3352], ["Sc", 0.8578, 0.0917, 0.2701], ["O", 0.6085, 0.4437, 0.2627], ["O", 0.3344, 0.4442, 0.2329], ["Sc", 0.4774, 0.39, 0.7587], ["N", 0.7397, 0.9961, 0.337], ["O", 0.2416, 0.9637, 0.5997], ["O", 0.7331, 0.7471, 0.8134], ["O", 0.7907, 0.1767, 0.5523], ["O", 0.9222, 0.7634, 0.6901], ["O", 0.771, 0.3936, 0.3696], ["O", 0.1512, 0.399, 0.8064], ["Nd", 0.6182, 0.4725, 0.3569], ["O", 0.2595, 0.7284, 0.6853], ["Sc", 0.2385, 0.6791, 0.3803], ["O", 0.1674, 0.6665, 0.7875], ["O", 0.2397, 0.9599, 0.8429], ["O", 0.0726, 0.3777, 0.5926], ["O", 0.065, 0.1694, 0.2812], ["Sc", 0.6078, 0.4003, 0.6442], ["Sc", 0.1508, 0.0547, 0.7984], ["O", 0.98, 0.0333, 0.7692], ["Nd", 0.5463, 0.6441, 0.6242], ["O", 0.237, 0.0184, 0.2595], ["O", 0.0208, 0.501, 0.5014], ["Nd", 0.8477, 0.3936, 0.5782], ["Nd", 0.6936, 0.2621, 0.746], ["Sc", 0.9858, 0.7819, 0.3841], ["O", 0.5615, 0.2701, 0.585], ["Nd", 0.4527, 0.1896, 0.8628], ["Nd", 0.3273, 0.0378, 0.4056], ["Sc", 0.201, 0.3185, 0.6249], ["O", 0.1491, 0.1423, 0.874], ["O", 0.5926, 0.8798, 0.6242], ["Nd", 0.9354, 0.0599, 0.4148], ["O", 0.4448, 0.5188, 0.8009], ["Nd", 0.025, 0.2635, 0.7373], ["O", 0.775, 0.4008, 0.6693], ["Sc", 0.0696, 0.6951, 0.4829], ["O", 0.896, 0.2863, 0.2956], ["O", 0.9152, 0.9034, 0.6071], ["O", 0.4113, 0.402, 0.6174], ["Sc", 0.752, 0.6908, 0.7397], ["Sc", 0.7796, 0.8216, 0.3326], ["Nd", 0.0998, 0.3424, 0.3404], ["Nd", 0.7306, 0.6299, 0.4868], ["O", 0.8303, 0.592, 0.7757], ["Nd", 0.6606, 0.1755, 0.3429], ["Nd", 0.3775, 0.8743, 0.6191], ["Nd", 0.7488, 0.9483, 0.799], ["Nd", 0.5926, 0.1422, 0.5015], ["O", 0.9715, 0.7437, 0.5356], ["Nd", 0.3521, 0.9054, 0.7679], ["O", 0.0139, 0.6812, 0.2424], ["O", 0.8898, 0.2414, 0.4305], ["Nd", 0.9512, 0.5257, 0.3113], ["O", 0.9002, 0.4968, 0.8748], ["O", 0.9111, 0.6236, 0.4351], ["O", 0.5902, 0.5464, 0.7025], ["O", 0.7375, 0.3781, 0.494], ["O", 0.2099, 0.5739, 0.3056], ["Nd", 0.2394, 0.8175, 0.2614], ["Sc", 0.6292, 0.9553, 0.6968], ["O", 0.3166, 0.2335, 0.7962], ["O", 0.7218, 0.5761, 0.5966], ["O", 0.4671, 0.2158, 0.3383], ["O", 0.9346, 0.4052, 0.767], ["O", 0.3616, 0.1244, 0.4884], ["O", 0.203, 0.9796, 0.7363], ["H", 0.6089, 0.0273, 0.205], ["H", 0.4365, 0.7232, 0.1992], ["H", 0.283, 0.4443, 0.2034], ["H", 0.6911, 0.1674, 0.2343], ["H", 0.0996, 0.0969, 0.9047], ["H", 0.19, 0.8989, 0.8703], ["H", 0.2547, 0.6387, 0.9069], ["H", 0.906, 0.4799, 0.9111]]}, "structure_after_r2scan": {"lattice_angstrom": [[11.424, 0.0, 0.0], [-5.712, 9.894, 0.0], [0.0, 0.0, 25.825]], "sites_fractional": [["W", 0.1145, 0.5919, 0.0603], ["Se", 0.7832, 0.2607, 0.9955], ["Se", 0.7813, 0.2595, 0.1248], ["W", 0.2812, 0.9278, 0.0594], ["Se", 0.9486, 0.593, 0.9962], ["Se", 0.948, 0.5929, 0.125], ["W", 0.1152, 0.0932, 0.0603], ["Se", 0.7826, 0.7597, 0.9947], ["Se", 0.7814, 0.7601, 0.1238], ["W", 0.2818, 0.4265, 0.0604], ["Se", 0.9495, 0.0944, 0.9952], ["Se", 0.948, 0.0919, 0.1255], ["W", 0.4487, 0.7599, 0.059], ["Se", 0.1137, 0.4245, 0.996], ["Se", 0.1154, 0.4262, 0.1257], ["W", 0.4507, 0.2617, 0.0597], ["Se", 0.1144, 0.927, 0.995], ["Se", 0.115, 0.9263, 0.125], ["W", 0.6154, 0.5919, 0.059], ["Se", 0.2833, 0.2611, 0.9957], ["Se", 0.2831, 0.2597, 0.1249], ["W", 0.7826, 0.9272, 0.0594], ["Se", 0.4479, 0.5917, 0.9945], ["Se", 0.45, 0.5942, 0.1238], ["W", 0.6154, 0.0933, 0.0595], ["Se", 0.2803, 0.7594, 0.9952], ["Se", 0.2812, 0.761, 0.1237], ["W", 0.7814, 0.4266, 0.0605], ["Se", 0.449, 0.0945, 0.9946], ["Se", 0.4486, 0.0933, 0.1243], ["W", 0.9491, 0.76, 0.06], ["Se", 0.6169, 0.4265, 0.9945], ["Se", 0.6157, 0.4275, 0.1252], ["W", 0.9488, 0.2591, 0.0608], ["Se", 0.6159, 0.927, 0.9945], ["Se", 0.6152, 0.9256, 0.1236], ["Nd", 0.0083, 0.6174, 0.7158], ["O", 0.1415, 0.7752, 0.3466], ["O", 0.4144, 0.7658, 0.236], ["O", 0.279, 0.7775, 0.4532], ["O", 0.2038, 0.2216, 0.5565], ["O", 0.1169, 0.9018, 0.446], ["O", 0.5411, 0.1034, 0.8024], ["Nd", 0.7631, 0.9636, 0.5532], ["Nd", 0.3215, 0.4129, 0.86], ["O", 0.0269, 0.613, 0.6221], ["Nd", 0.4276, 0.3347, 0.5283], ["Nd", 0.3268, 0.1297, 0.6585], ["Nd", 0.382, 0.2768, 0.2749], ["N", 0.7936, 0.1287, 0.7296], ["O", 0.0001, 0.9544, 0.3538], ["O", 0.5182, 0.4139, 0.8918], ["N", 0.5609, 0.0816, 0.4194], ["O", 0.0705, 0.5231, 0.3908], ["N", 0.5427, 0.4686, 0.446], ["Nd", 0.0776, 0.3074, 0.5057], ["Sc", 0.8932, 0.4233, 0.4403], ["O", 0.5161, 0.2881, 0.6994], ["N", 0.6639, 0.0815, 0.2431], ["Sc", 0.0553, 0.0019, 0.2806], ["Sc", 0.0719, 0.514, 0.8252], ["O", 0.6093, 0.3762, 0.7995], ["Sc", 0.9249, 0.7233, 0.6074], ["O", 0.5327, 0.8474, 0.7522], ["Sc", 0.1811, 0.567, 0.6308], ["N", 0.8564, 0.9079, 0.2575], ["Sc", 0.9669, 0.9633, 0.6788], ["O", 0.1709, 0.2676, 0.4185], ["Nd", 0.1266, 0.9993, 0.53], ["O", 0.2218, 0.5499, 0.887], ["O", 0.6084, 0.7064, 0.5343], ["O", 0.7755, 0.8776, 0.7074], ["O", 0.424, 0.8604, 0.3351], ["O", 0.5725, 0.9237, 0.5041], ["Nd", 0.3976, 0.6835, 0.5035], ["Sc", 0.3885, 0.5781, 0.2924], ["O", 0.3088, 0.4571, 0.4962], ["O", 0.9607, 0.0582, 0.5013], ["N", 0.2231, 0.4599, 0.6843], ["Nd", 0.7964, 0.6666, 0.2443], ["N", 0.8298, 0.67, 0.3304], ["O", 0.4898, 0.0249, 0.6826], ["Sc", 0.5737, 0.8864, 0.2883], ["Nd", 0.3386, 0.6144, 0.7492], ["Nd", 0.5761, 0.8873, 0.4136], ["O", 0.7654, 0.8291, 0.4195], ["O", 0.3497, 0.6632, 0.5888], ["Sc", 0.3642, 0.4479, 0.4216], ["O", 0.3939, 0.6405, 0.4078], ["Nd", 0.7322, 0.5653, 0.8468], ["O", 0.5828, 0.7192, 0.3073], ["O", 0.1277, 0.1618, 0.6695], ["O", 0.3653, 0.4234, 0.3377], ["Sc", 0.8643, 0.1044, 0.2755], ["O", 0.6007, 0.4519, 0.2659], ["O", 0.3371, 0.4462, 0.2312], ["Sc", 0.4907, 0.4065, 0.7511], ["N", 0.7407, 0.0026, 0.3399], ["O", 0.2554, 0.9694, 0.5958], ["O", 0.7534, 0.7575, 0.8094], ["O", 0.7974, 0.1787, 0.5517], ["O", 0.9407, 0.7737, 0.6868], ["O", 0.7807, 0.4007, 0.3715], ["O", 0.1664, 0.4132, 0.8015], ["Nd", 0.6262, 0.4706, 0.3605], ["O", 0.2686, 0.7378, 0.683], ["Sc", 0.2541, 0.6902, 0.3812], ["O", 0.1853, 0.6799, 0.7854], ["O", 0.2552, 0.9706, 0.8343], ["O", 0.0796, 0.384, 0.5911], ["O", 0.0726, 0.1818, 0.2868], ["Sc", 0.6229, 0.4114, 0.6394], ["Sc", 0.1687, 0.0702, 0.7913], ["O", 0.998, 0.0604, 0.7714], ["Nd", 0.5513, 0.6487, 0.6196], ["O", 0.2406, 0.0275, 0.2604], ["O", 0.0349, 0.5087, 0.5018], ["Nd", 0.869, 0.3991, 0.5769], ["Nd", 0.709, 0.2792, 0.7416], ["Sc", 0.9956, 0.7901, 0.3861], ["O", 0.5583, 0.2703, 0.5829], ["Nd", 0.4574, 0.2042, 0.8525], ["Nd", 0.3458, 0.0478, 0.4099], ["Sc", 0.211, 0.327, 0.6236], ["O", 0.2015, 0.1672, 0.8736], ["O", 0.6045, 0.8814, 0.6223], ["Nd", 0.9438, 0.0656, 0.4166], ["O", 0.4608, 0.5359, 0.7955], ["Nd", 0.0365, 0.2741, 0.7345], ["O", 0.79, 0.4122, 0.664], ["Sc", 0.0825, 0.7031, 0.4823], ["O", 0.9031, 0.2969, 0.2999], ["O", 0.9282, 0.9121, 0.6036], ["O", 0.4193, 0.4072, 0.6152], ["Sc", 0.7687, 0.7031, 0.7346], ["Sc", 0.7788, 0.8282, 0.3376], ["Nd", 0.1012, 0.3517, 0.3495], ["Nd", 0.7389, 0.6291, 0.4905], ["O", 0.8389, 0.5942, 0.7687], ["Nd", 0.6675, 0.1846, 0.3454], ["Nd", 0.3874, 0.8783, 0.6166], ["Nd", 0.7639, 0.9583, 0.791], ["Nd", 0.5988, 0.1512, 0.5072], ["O", 0.9854, 0.7531, 0.5339], ["Nd", 0.3649, 0.9208, 0.76], ["O", 0.0141, 0.6846, 0.244], ["O", 0.9221, 0.2592, 0.4261], ["Nd", 0.9609, 0.534, 0.3158], ["O", 0.9162, 0.5203, 0.8712], ["O", 0.9187, 0.6298, 0.4362], ["O", 0.6065, 0.5622, 0.6955], ["O", 0.7539, 0.3836, 0.497], ["O", 0.2154, 0.5731, 0.3081], ["Nd", 0.2377, 0.8251, 0.2661], ["Sc", 0.6404, 0.9713, 0.692], ["O", 0.3322, 0.2531, 0.7906], ["O", 0.7317, 0.5842, 0.5898], ["O", 0.4737, 0.2207, 0.3425], ["O", 0.9487, 0.4185, 0.7637], ["O", 0.3679, 0.129, 0.4903], ["O", 0.2176, 0.9986, 0.7291], ["H", 0.6124, 0.0422, 0.2094], ["H", 0.4211, 0.7374, 0.2016], ["H", 0.2461, 0.4123, 0.2188], ["H", 0.7059, 0.1831, 0.2377], ["H", 0.1469, 0.1168, 0.9027], ["H", 0.2037, 0.898, 0.858], ["H", 0.2495, 0.6245, 0.9105], ["H", 0.9252, 0.508, 0.9076]]}, "definitions": "The barrier for holes is the channel's valence edge less the insulator's, and that for electrons is the insulator's conduction edge less the channel's. By our own rule, the glass's valence edge passes over one filled level for every 20 anions, which in oxides usually puts it 0.2 to 0.7 eV under the highest, and with nitrogen can put it further. Its conduction edge passes over up to as many empty levels that are spread over fewer than ten atoms.", "run_times": ["r²SCAN and HSE06 on the channel in our DFT code, 2 runs (3 to 12 atoms): 24 to 45 s each on 16 vCPUs (AMD EPYC, Intel Xeon).", "melt, quench and vibrations of the glass with PET-MAD, 6 runs (97 atoms): 1,267 to 1,972 s each on 4 vCPUs (AMD EPYC, Intel Xeon).", "r²SCAN relaxation of the glass in our DFT code, 6 runs (97 atoms): 132 to 431 s each on 16 vCPUs (AMD EPYC, Intel Xeon).", "levels of the glass in our DFT code, once with HSE06 and twice with dielectric-dependent PBE0, 6 runs (97 atoms): 214 to 606 s each on 16 vCPUs (AMD EPYC, Intel Xeon).", "melt and quench of the film with PET-MAD, 16 runs (133 atoms): 885 to 2,456 s each on 4 vCPUs (AMD EPYC, Intel Xeon).", "relaxation of the sheet on the film with PET-MAD and D3, 16 runs (169 atoms): 259 to 741 s each on 4 vCPUs (AMD EPYC, Intel Xeon).", "r²SCAN+rVV10 relaxation of the stack in our DFT code, 15 runs (169 atoms): 97 to 375 s each on 16 vCPUs (AMD EPYC, Intel Xeon).", "r²SCAN+rVV10 relaxation of the stack in our DFT code, with no result as it stopped with an error, 2 runs: 35 to 36 s each on 16 vCPUs (AMD EPYC)."]}